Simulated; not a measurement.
{"series": "Exchange of Cl in BiCl3 with a co-reactant, in the gas", "what_changes": "the co-reactant", "about": "These values are gathered from the members' own records, and the series may have further members that aren't given here. A pair of members is compared in the methods that have both. The methods disagree on it if two put it in opposite orders, each by more than any stated margin, and it's otherwise too close to tell if one is within that margin. Signs are counted likewise. A percentage is null where the mean size is within the margin. Agreement between methods doesn't show that they're right.", "quantities": [{"quantity": "the reaction's enthalpy at 298 K, in kJ/mol", "methods_and_checks": ["Single points, in Gaussian bases, on PBE0-D3(BJ) structures, with shared vibrational and spin–orbit terms. CCSD(T) is in a triple-zeta basis, with MP2's correction to quadruple zeta. A member may never have been made. The check that follows covers only the members that are marked as within it. On 30 measured exchange enthalpies (nearly all the mean, per ligand, of replacing all of a centre's halides, methyls or hydrides with HF or water), ωB97M-V is off by a mean of 5 kJ/mol (11%), and passes the marks that were set beforehand."], "members": [{"member": "HF, which leaves F on the centre and gives H–Cl", "ωB97M-V": 27.6, "PBE0-D3(BJ)": 36.2, "r²SCAN-D4": 25.6, "ωB97M(2)": 26.3, "CCSD(T)": 33.5}, {"member": "NH3, which leaves NH2 on the centre and gives H–Cl", "ωB97M-V": 79.7, "PBE0-D3(BJ)": 82.8, "r²SCAN-D4": 82.4, "ωB97M(2)": 77.2, "CCSD(T)": 75.8}, {"member": "H2O, which leaves OH on the centre and gives H–Cl", "ωB97M-V": 55.0, "PBE0-D3(BJ)": 61.4, "r²SCAN-D4": 55.2, "ωB97M(2)": 51.5, "CCSD(T)": 54.7}], "agreement": {"margin": 4.0, "all methods": {"on_each_member's_sign": {"agree": 3, "disagree": 0}, "on_each_pair's_order": {"agree": 3, "disagree": 0}}, "PBE0-D3(BJ) against ωB97M-V": {"on_each_member's_sign": {"agree": 3, "disagree": 0}, "on_each_pair's_order": {"agree": 3, "disagree": 0}, "mean_difference": 6.03, "mean_absolute_difference_as_percent_of_the_mean_size": 11.2, "mean_absolute_difference_in_changes_between_members_as_percent_of_their_mean_size": 10.6}, "r²SCAN-D4 against ωB97M-V": {"on_each_member's_sign": {"agree": 3, "disagree": 0}, "on_each_pair's_order": {"agree": 3, "disagree": 0}, "mean_difference": 0.3, "mean_absolute_difference_as_percent_of_the_mean_size": 3.0, "mean_absolute_difference_in_changes_between_members_as_percent_of_their_mean_size": 9.0}, "ωB97M(2) against ωB97M-V": {"on_each_member's_sign": {"agree": 3, "disagree": 0}, "on_each_pair's_order": {"agree": 3, "disagree": 0}, "mean_difference": -2.43, "mean_absolute_difference_as_percent_of_the_mean_size": 4.5, "mean_absolute_difference_in_changes_between_members_as_percent_of_their_mean_size": 4.2}, "CCSD(T) against ωB97M-V": {"on_each_member's_sign": {"agree": 3, "disagree": 0}, "on_each_pair's_order": {"agree": 3, "disagree": 0}, "mean_difference": 0.567, "mean_absolute_difference_as_percent_of_the_mean_size": 6.2, "mean_absolute_difference_in_changes_between_members_as_percent_of_their_mean_size": 18.8}}}, {"quantity": "the saddle point's enthalpy over the separate reactants at 298 K, in kJ/mol", "methods_and_checks": ["Single points, in Gaussian bases, on PBE0-D3(BJ) structures, with shared vibrational and spin–orbit terms. CCSD(T) is in a triple-zeta basis, with MP2's correction to quadruple zeta. A member may never have been made. The check that follows covers only the members that are marked as within it. A check on 9 measured activation energies (of β-hydride elimination from alkyls of B, Al and Ga, and of the decay of SiH4, Si2H6 and GeH4) missed its marks, as only 5 gave a saddle in PBE0. With ωB97M-V added for such saddles, 9 of the same cases give one, and ωB97M-V is off by a mean of 10 kJ/mol (6.3%), and most on Si2H6, whose saddle lies under its products. Its changes between like molecules are 83% off, and too few are clear for a verdict. Any complex of the two reactants isn't calculated here. Where a Lewis acid meets a base such as NH3 or H2O, the barrier from their complex can be higher by 100 kJ/mol or more."], "members": [{"member": "HF, which leaves F on the centre and gives H–Cl", "ωB97M-V": 36.6, "PBE0-D3(BJ)": 33.3, "r²SCAN-D4": 19.4, "ωB97M(2)": 40.7, "CCSD(T)": 46.5}, {"member": "H2O, which leaves OH on the centre and gives H–Cl", "note": "In enthalpy the saddle lies below the separate products, so parting those takes more than this barrier.", "ωB97M-V": 36.3, "PBE0-D3(BJ)": 32.0, "r²SCAN-D4": 22.8, "ωB97M(2)": 35.7, "CCSD(T)": 38.8}], "agreement": {"margin": 4.0, "all methods": {"on_each_member's_sign": {"agree": 2, "disagree": 0}, "on_each_pair's_order": {"agree": 0, "disagree": 0, "too_close_to_tell": 1}}, "PBE0-D3(BJ) against ωB97M-V": {"on_each_member's_sign": {"agree": 2, "disagree": 0}, "on_each_pair's_order": {"agree": 0, "disagree": 0, "too_close_to_tell": 1}, "mean_difference": -3.8, "mean_absolute_difference_as_percent_of_the_mean_size": 10.4, "mean_absolute_difference_in_changes_between_members_as_percent_of_their_mean_size": null}, "r²SCAN-D4 against ωB97M-V": {"on_each_member's_sign": {"agree": 2, "disagree": 0}, "on_each_pair's_order": {"agree": 0, "disagree": 0, "too_close_to_tell": 1}, "mean_difference": -15.3, "mean_absolute_difference_as_percent_of_the_mean_size": 42.1, "mean_absolute_difference_in_changes_between_members_as_percent_of_their_mean_size": null}, "ωB97M(2) against ωB97M-V": {"on_each_member's_sign": {"agree": 2, "disagree": 0}, "on_each_pair's_order": {"agree": 0, "disagree": 0, "too_close_to_tell": 1}, "mean_difference": 1.75, "mean_absolute_difference_as_percent_of_the_mean_size": 6.4, "mean_absolute_difference_in_changes_between_members_as_percent_of_their_mean_size": null}, "CCSD(T) against ωB97M-V": {"on_each_member's_sign": {"agree": 2, "disagree": 0}, "on_each_pair's_order": {"agree": 0, "disagree": 0, "too_close_to_tell": 1}, "mean_difference": 6.2, "mean_absolute_difference_as_percent_of_the_mean_size": 17.0, "mean_absolute_difference_in_changes_between_members_as_percent_of_their_mean_size": null}}}]}